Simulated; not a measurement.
{"formula": "Co6IrPt", "space_group": "P-6m2", "property": "magnetic moments under pressure", "method": {"name": "r²SCAN, from cells of slightly less and more volume with the shape and atoms relaxed, at 0 K", "program": "dft", "known_error": "In our tests of r²SCAN on three strongly magnetic metals, the net moment's fall with pressure was within 12% of the measured one in two of them, but three times too small in YFe₂, and in 29 crystals whose d ln m/d ln V was 1 or more, another meta-GGA found no magnetic order in half, and typically differed by a factor of two in the rest."}, "notes": ["The values leave out spin–orbit coupling.", "The remaining notes are on the crystal's structure and ground state.", "r²SCAN puts the magnetic metals Cr, Fe and Co too low in energy beside many of their compounds, so one that has been made can seem unstable, most of all where that element is among its competing phases.", "The magnetic orders were compared without spin–orbit coupling, which is strong on Ir, and can change which is lowest.", "r²SCAN can give a metal moments that are too large, or that the real one lacks, and can choose the wrong order."], "structure": {"cell": {"a": 5.168, "c": 4.106}, "sites": [["Co", "3j", 0.507, 0.493, 0], ["Co", "3k", 0.8271, 0.1729, 0.5], ["Ir", "1a", 0, 0, 0], ["Pt", "1d", "1/3", "2/3", 0.5]], "relaxed_in": "r²SCAN", "starting_structure": "a calculated one from the Alexandria database"}, "values": {"log_moment_slope_with_log_volume": 0.57, "hydrostatic_bulk_modulus_GPa": 239}, "ground_state": {"method": "r²SCAN", "program": "dft", "energy_above_hull_meV_per_atom": 17, "magnetic_order": "ferromagnetic"}, "notes_on_the_results": {"notes": ["With 2% less and more volume (steps of 0.02 in ln V), and the shape and atoms relaxed, in the same magnetic order, the pressure changes by +5.02 and −4.56 GPa, which is a bulk modulus of 239 GPa. Each 1% of volume changes a by 0.34% and c by 0.32%.", "The integral of the spin density's size, which is 1.80 μB per atom, changes by −1.17% when squeezed and by +1.11% when stretched, so d ln m/d ln V is 0.57. The net moment changes by −0.131 and +0.124 μB per formula unit."]}, "run_times": {"this_property": ["r²SCAN relaxation in a fixed cell, 5 runs (8 atoms, 1,200 k-points, spin-polarised): from 21 s to 34 s (both of those: 3 steps) on 16 vCPUs (AMD EPYC), summing to 2.2 min."]}}